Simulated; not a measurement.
{"series": "Wurtzites with 1 anion vacancy and 1 cation vacancy, in a cell of 48 formula units, stress-free", "what_changes": "the host", "about": "These values are gathered from the members' own records, and the series may have further members that aren't given here. A pair of members is compared in the methods that have both. The methods disagree on it if two put it in opposite orders, each by more than any stated margin, and it's otherwise too close to tell if one is within that margin. Signs are counted likewise. A percentage is null where the mean size is within the margin. Agreement between methods doesn't show that they're right.", "quantities": [{"quantity": "the rock salt phase's energy over the wurtzite phase's, in meV per formula unit", "methods_and_checks": ["DFT, from structures that the learned potential PET-MAD proposed. Each semilocal functional has its own relaxations, and any other method is a single point on those of r²SCAN+rVV10. Rock salt's cations are always quasi-random. The nearest checks against measurements follow, for r²SCAN+rVV10. The dopant's share past which rock salt is lower than wurtzite, against where it first appears in films: 33% off on 4 values (mark 25%). This missed our marks. It's 49% against 35 to 40% in AlScN, 37% against 58% in ZnMgO, and 19% against 30% in AlCrN."], "members": [{"member": "AlN", "r²SCAN+rVV10": 242.1, "r²SCAN": 282.8, "PBEsol": 156.7, "LDA": 141.3, "HSE06": 235.7}, {"member": "GaN", "r²SCAN+rVV10": 780.0, "r²SCAN": 833.2, "PBEsol": 749.1, "LDA": 764.7, "HSE06": 844.1}, {"member": "Al0.75Sc0.25N", "r²SCAN+rVV10": 119.0, "r²SCAN": 161.6, "PBEsol": 41.7, "LDA": 20.4, "HSE06": 124.0}, {"member": "Al0.67Sc0.33N", "r²SCAN+rVV10": 60.8, "r²SCAN": 103.9, "PBEsol": -6.7, "LDA": -30.0, "HSE06": 70.8}, {"member": "Al0.83Sc0.17N", "r²SCAN+rVV10": 154.9, "r²SCAN": 196.6, "PBEsol": 73.4, "LDA": 54.1, "HSE06": 154.5}, {"member": "Ga0.75Sc0.25N", "r²SCAN+rVV10": 386.5, "r²SCAN": 440.2, "PBEsol": 365.5, "LDA": 359.5, "HSE06": 449.3}], "agreement": {"margin": 2.0, "all methods": {"on_each_member's_sign": {"agree": 5, "disagree": 1}, "on_each_pair's_order": {"agree": 15, "disagree": 0}}, "r²SCAN against r²SCAN+rVV10": {"on_each_member's_sign": {"agree": 6, "disagree": 0}, "on_each_pair's_order": {"agree": 15, "disagree": 0}, "mean_difference": 45.8, "mean_absolute_difference_as_percent_of_the_mean_size": 15.8, "mean_absolute_difference_in_changes_between_members_as_percent_of_their_mean_size": 2.2}, "PBEsol against r²SCAN+rVV10": {"on_each_member's_sign": {"agree": 5, "disagree": 1}, "on_each_pair's_order": {"agree": 15, "disagree": 0}, "mean_difference": -60.6, "mean_absolute_difference_as_percent_of_the_mean_size": 20.9, "mean_absolute_difference_in_changes_between_members_as_percent_of_their_mean_size": 10.8}, "LDA against r²SCAN+rVV10": {"on_each_member's_sign": {"agree": 5, "disagree": 1}, "on_each_pair's_order": {"agree": 15, "disagree": 0}, "mean_difference": -72.2, "mean_absolute_difference_as_percent_of_the_mean_size": 24.9, "mean_absolute_difference_in_changes_between_members_as_percent_of_their_mean_size": 14.6}, "HSE06 against r²SCAN+rVV10": {"on_each_member's_sign": {"agree": 6, "disagree": 0}, "on_each_pair's_order": {"agree": 15, "disagree": 0}, "mean_difference": 22.5, "mean_absolute_difference_as_percent_of_the_mean_size": 8.5, "mean_absolute_difference_in_changes_between_members_as_percent_of_their_mean_size": 12.2}}}, {"quantity": "the wurtzite phase's gap, in eV", "methods_and_checks": ["DFT, from structures that the learned potential PET-MAD proposed. Each semilocal functional has its own relaxations, and any other method is a single point on those of r²SCAN+rVV10. The gap counts a defect's level. The nearest checks against measurements follow. The HSE06 gap, against AlScN, AlBN, AlYN and ZnMgO films: 12% off on 13 values (mark 10%); the changes are 39% off; 7 of 8 go the right way. This missed our marks."], "members": [{"member": "AlN", "r²SCAN+rVV10": 1.47, "r²SCAN": 1.58, "PBEsol": 1.2, "LDA": 1.19, "HSE06": 2.27}, {"member": "GaN", "r²SCAN+rVV10": 0.82, "r²SCAN": 0.9, "PBEsol": 0.58, "LDA": 0.59, "HSE06": 1.64}, {"member": "Al0.75Sc0.25N", "r²SCAN+rVV10": 1.57, "r²SCAN": 1.63, "PBEsol": 1.33, "LDA": 1.33, "HSE06": 2.28}, {"member": "Al0.67Sc0.33N", "r²SCAN+rVV10": 1.64, "r²SCAN": 1.7, "PBEsol": 1.42, "LDA": 1.4, "HSE06": 2.37}, {"member": "Al0.83Sc0.17N", "r²SCAN+rVV10": 1.34, "r²SCAN": 1.39, "PBEsol": 1.08, "LDA": 1.07, "HSE06": 2.06}, {"member": "Ga0.75Sc0.25N", "r²SCAN+rVV10": 1.37, "r²SCAN": 1.42, "PBEsol": 1.16, "LDA": 1.18, "HSE06": 2.11}], "agreement": {"margin": 0.03, "all methods": {"on_each_member's_sign": {"agree": 6, "disagree": 0}, "on_each_pair's_order": {"agree": 12, "disagree": 0, "too_close_to_tell": 3}}, "r²SCAN against r²SCAN+rVV10": {"on_each_member's_sign": {"agree": 6, "disagree": 0}, "on_each_pair's_order": {"agree": 14, "disagree": 0, "too_close_to_tell": 1}, "mean_difference": 0.0683, "mean_absolute_difference_as_percent_of_the_mean_size": 5.0, "mean_absolute_difference_in_changes_between_members_as_percent_of_their_mean_size": 8.0}, "PBEsol against r²SCAN+rVV10": {"on_each_member's_sign": {"agree": 6, "disagree": 0}, "on_each_pair's_order": {"agree": 14, "disagree": 0, "too_close_to_tell": 1}, "mean_difference": -0.24, "mean_absolute_difference_as_percent_of_the_mean_size": 17.5, "mean_absolute_difference_in_changes_between_members_as_percent_of_their_mean_size": 8.6}, "LDA against r²SCAN+rVV10": {"on_each_member's_sign": {"agree": 6, "disagree": 0}, "on_each_pair's_order": {"agree": 13, "disagree": 0, "too_close_to_tell": 2}, "mean_difference": -0.242, "mean_absolute_difference_as_percent_of_the_mean_size": 17.7, "mean_absolute_difference_in_changes_between_members_as_percent_of_their_mean_size": 11.7}, "HSE06 against r²SCAN+rVV10": {"on_each_member's_sign": {"agree": 6, "disagree": 0}, "on_each_pair's_order": {"agree": 13, "disagree": 0, "too_close_to_tell": 2}, "mean_difference": 0.753, "mean_absolute_difference_as_percent_of_the_mean_size": 55.1, "mean_absolute_difference_in_changes_between_members_as_percent_of_their_mean_size": 16.4}}}, {"quantity": "the barrier to uniform reversal by the layered hexagonal structure, in meV per formula unit", "methods_and_checks": ["DFT, from structures that the learned potential PET-MAD proposed. Each semilocal functional has its own relaxations, and any other method is a single point on those of r²SCAN+rVV10. A barrier is its top over the starting state, so it leaves out the larger climb from any lower structure on the way. Barriers have no measured values. The nearest checks against measurements follow, for r²SCAN+rVV10. The steepest slope of a uniform reversal's energy against its polarisation, in stress-free cells, against alloy films' coercive fields: 4.0 times as large on 9 values (mark 50%). This missed our marks. In clamped AlScN it's 6 times. Films switch by nuclei and moving walls. That slope's relative changes, against those of coercive fields: the changes are 39% off; 12 of 14 go the right way. This met our marks."], "members": [{"member": "AlN", "r²SCAN+rVV10": 172.6, "r²SCAN": 181.5, "PBEsol": 145.7, "LDA": 144.1, "HSE06": 172.0}, {"member": "GaN", "r²SCAN+rVV10": 417.7, "r²SCAN": 424.2, "PBEsol": 398.7, "LDA": 414.0, "HSE06": 420.0}, {"member": "Al0.75Sc0.25N", "r²SCAN+rVV10": 90.0, "r²SCAN": 100.6, "PBEsol": 62.0, "LDA": 56.0, "HSE06": 89.9}, {"member": "Al0.67Sc0.33N", "r²SCAN+rVV10": 55.3, "r²SCAN": 64.1, "PBEsol": 31.0, "LDA": 24.9, "HSE06": 55.3}, {"member": "Al0.83Sc0.17N", "r²SCAN+rVV10": 117.0, "r²SCAN": 126.5, "PBEsol": 87.3, "LDA": 82.2, "HSE06": 116.4}, {"member": "Ga0.75Sc0.25N", "r²SCAN+rVV10": 246.7, "r²SCAN": 257.3, "PBEsol": 228.4, "LDA": 231.5, "HSE06": 256.1}], "agreement": {"margin": 2.0, "all methods": {"on_each_member's_sign": {"agree": 6, "disagree": 0}, "on_each_pair's_order": {"agree": 15, "disagree": 0}}, "r²SCAN against r²SCAN+rVV10": {"on_each_member's_sign": {"agree": 6, "disagree": 0}, "on_each_pair's_order": {"agree": 15, "disagree": 0}, "mean_difference": 9.15, "mean_absolute_difference_as_percent_of_the_mean_size": 5.0, "mean_absolute_difference_in_changes_between_members_as_percent_of_their_mean_size": 1.1}, "PBEsol against r²SCAN+rVV10": {"on_each_member's_sign": {"agree": 6, "disagree": 0}, "on_each_pair's_order": {"agree": 15, "disagree": 0}, "mean_difference": -24.4, "mean_absolute_difference_as_percent_of_the_mean_size": 13.3, "mean_absolute_difference_in_changes_between_members_as_percent_of_their_mean_size": 3.7}, "LDA against r²SCAN+rVV10": {"on_each_member's_sign": {"agree": 6, "disagree": 0}, "on_each_pair's_order": {"agree": 15, "disagree": 0}, "mean_difference": -24.4, "mean_absolute_difference_as_percent_of_the_mean_size": 13.3, "mean_absolute_difference_in_changes_between_members_as_percent_of_their_mean_size": 9.1}, "HSE06 against r²SCAN+rVV10": {"on_each_member's_sign": {"agree": 6, "disagree": 0}, "on_each_pair's_order": {"agree": 15, "disagree": 0}, "mean_difference": 1.73, "mean_absolute_difference_as_percent_of_the_mean_size": 1.2, "mean_absolute_difference_in_changes_between_members_as_percent_of_their_mean_size": 2.5}}}, {"quantity": "the barrier on the lowest free path found, in meV per formula unit", "methods_and_checks": ["DFT, from structures that the learned potential PET-MAD proposed. Each semilocal functional has its own relaxations, and any other method is a single point on those of r²SCAN+rVV10. A barrier is its top over the starting state, so it leaves out the larger climb from any lower structure on the way. On a free path the rows of atoms needn't reverse in step, so its barrier depends on the cell's size. The main method is r²SCAN+rVV10. The other methods have only the saddle that is highest in the main one. Barriers have no measured values. The nearest checks against measurements follow, for r²SCAN+rVV10. The steepest slope of a uniform reversal's energy against its polarisation, in stress-free cells, against alloy films' coercive fields: 4.0 times as large on 9 values (mark 50%). This missed our marks. In clamped AlScN it's 6 times. Films switch by nuclei and moving walls. That slope's relative changes, against those of coercive fields: the changes are 39% off; 12 of 14 go the right way. This met our marks."], "members": [{"member": "AlN", "r²SCAN+rVV10": 75.5, "r²SCAN": 72.1, "PBEsol": 74.0, "LDA": 77.0, "HSE06": 72.5}, {"member": "GaN", "r²SCAN+rVV10": 104.3, "r²SCAN": 98.1, "PBEsol": 97.1, "LDA": 104.4, "HSE06": 94.0}, {"member": "Al0.75Sc0.25N", "r²SCAN+rVV10": 55.9, "r²SCAN": 54.1, "PBEsol": 52.1, "LDA": 53.6, "HSE06": 52.5}, {"member": "Al0.67Sc0.33N", "note": "Its own record lists a doubt. In LDA no saddle was found near the free path's top, so it has no value there.", "r²SCAN+rVV10": 45.7, "r²SCAN": 43.6, "HSE06": 42.1}, {"member": "Al0.83Sc0.17N", "r²SCAN+rVV10": 65.3, "r²SCAN": 62.5, "PBEsol": 63.2, "LDA": 65.7, "HSE06": 62.4}, {"member": "Ga0.75Sc0.25N", "r²SCAN+rVV10": 88.2, "r²SCAN": 83.6, "PBEsol": 82.8, "LDA": 88.3, "HSE06": 81.2}]}, {"quantity": "the polarisation that reverses by the layered hexagonal structure, in μC/cm²", "methods_and_checks": ["DFT, from structures that the learned potential PET-MAD proposed. Each semilocal functional has its own relaxations, and any other method is a single point on those of r²SCAN+rVV10. The nearest checks against measurements follow, for r²SCAN+rVV10. The polarisation, against the remanent one of AlScN, AlBN, AlYN, AlGdN, GaScN and ZnMgO films: 7% off on 15 values (mark 10%); the changes are 37% off; 6 of 6 go the right way. This met our marks."], "members": [{"member": "AlN", "r²SCAN+rVV10": 126.7, "r²SCAN": 126.5, "PBEsol": 125.5, "LDA": 127.4}, {"member": "GaN", "r²SCAN+rVV10": 129.0, "r²SCAN": 128.2, "PBEsol": 128.5, "LDA": 131.2}, {"member": "Al0.75Sc0.25N", "r²SCAN+rVV10": 103.3, "r²SCAN": 103.8, "PBEsol": 101.9, "LDA": 102.4}, {"member": "Al0.67Sc0.33N", "r²SCAN+rVV10": 97.2, "r²SCAN": 98.3, "PBEsol": 94.5, "LDA": 93.9}, {"member": "Al0.83Sc0.17N", "r²SCAN+rVV10": 115.1, "r²SCAN": 115.3, "PBEsol": 114.0, "LDA": 115.3}, {"member": "Ga0.75Sc0.25N", "r²SCAN+rVV10": 112.5, "r²SCAN": 112.4, "PBEsol": 112.7, "LDA": 114.6}], "agreement": {"margin": 0.3, "all methods": {"on_each_member's_sign": {"agree": 6, "disagree": 0}, "on_each_pair's_order": {"agree": 15, "disagree": 0}}, "r²SCAN against r²SCAN+rVV10": {"on_each_member's_sign": {"agree": 6, "disagree": 0}, "on_each_pair's_order": {"agree": 15, "disagree": 0}, "mean_difference": 0.117, "mean_absolute_difference_as_percent_of_the_mean_size": 0.4, "mean_absolute_difference_in_changes_between_members_as_percent_of_their_mean_size": 5.1}, "PBEsol against r²SCAN+rVV10": {"on_each_member's_sign": {"agree": 6, "disagree": 0}, "on_each_pair's_order": {"agree": 15, "disagree": 0}, "mean_difference": -1.12, "mean_absolute_difference_as_percent_of_the_mean_size": 1.0, "mean_absolute_difference_in_changes_between_members_as_percent_of_their_mean_size": 7.5}, "LDA against r²SCAN+rVV10": {"on_each_member's_sign": {"agree": 6, "disagree": 0}, "on_each_pair's_order": {"agree": 15, "disagree": 0}, "mean_difference": 0.167, "mean_absolute_difference_as_percent_of_the_mean_size": 1.4, "mean_absolute_difference_in_changes_between_members_as_percent_of_their_mean_size": 16.0}}}]}